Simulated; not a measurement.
{"formula": "Sc2GaSi", "space_group": "P2_1/m", "property": "Bader charges", "method": {"name": "r²SCAN, with Bader's analysis of the density", "program": "our DFT code", "known_error": "In our tests on over 100 crystals, our DFT code's and VASP's mean charges of an element differed by 0.01 e in the median, and by about 0.3 e at most, in perchlorates, where our DFT code's match a calculation with all the electrons."}, "notes": ["A Bader charge is not an oxidation state: in a salt it's usually smaller, and in an alloy it also counts how the atoms share the space.", "Our own script averages the atoms' charges, and gives any maximum of the density on a bond between two like atoms of a non-metal or metalloid to those atoms.", "Electrons between the atoms, as in an electride, count as an atom's unless the density has a maximum there."], "structure": {"cell": {"a": 5.404, "b": 3.763, "c": 7.852, "beta": 107.68}, "sites": [["Sc", "2e", 0.2004, 0.25, 0.4274], ["Sc", "2e", 0.7138, 0.25, 0.9337], ["Ga", "2e", 0.6252, 0.25, 0.291], ["Si", "2e", 0.1333, 0.25, 0.7907]], "relaxed_in": "r²SCAN", "starting_structure": "a calculated one from the Open Quantum Materials Database"}, "values": {"mean_charges_e": {"Sc": 1.49, "Ga": -1.31, "Si": -1.67}, "mean_basin_volumes_Å3": {"Sc": 12.2, "Ga": 25.0, "Si": 26.7}}, "ground_state": {"method": "r²SCAN", "program": "our DFT code", "energy_above_hull_meV_per_atom": 0, "magnetic_order": "none"}, "run_times": {"this_property": ["Our DFT code, r²SCAN single point with Bader charges (8 atoms, 560 k-points): 12 s on 16 vCPUs (AMD EPYC)."]}}